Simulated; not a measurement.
{"formula": "Y5Mg4Cu", "space_group": "P4/mmm", "property": "electric field gradients and quadrupole couplings", "method": {"name": "r²SCAN", "program": "dft", "known_error": "In our tests on 74 crystals, none a known magnet or with a U, 83 quadrupole couplings lay typically 10% from the measured ones, but small ones can be far off, and in four salts with nearly degenerate d orbitals Fe's Mössbauer splittings were mostly 1.6 to 3 times too large."}, "notes": ["The gradients are for atoms at rest. Vzz is the tensor's principal value of largest size. A coupling is the size of eQVzz/h, for the isotope's tabulated quadrupole moment Q (Stone, IAEA, INDC(NDS)-0833, 2021). A site's number counts its element's sites in the structure's order.", "The gradients are those of the magnetic state, whose order, uneven filling of the orbitals or slight distortion can give a site a gradient or an asymmetry that the structure's symmetry forbids. Where it makes a site's atoms differ, the largest is given. An NQR line leaves out the hyperfine field of that order, which would split it."], "caution": "Some of these results are doubtful; see the notes after them.", "structure": {"cell": {"a": 3.667, "c": 19.487}, "sites": [["Y", "1a", 0, 0, 0], ["Y", "2g", 0, 0, 0.2072], ["Y", "2g", 0, 0, 0.4162], ["Mg", "2h", 0.5, 0.5, 0.1038], ["Mg", "2h", 0.5, 0.5, 0.3095], ["Cu", "1d", 0.5, 0.5, 0.5]], "relaxed_in": "r²SCAN", "starting_structure": "a calculated one from the Alexandria database"}, "values": {"sites": {"Y1": {"Vzz_1e21_V_per_m2": -1.63, "asymmetry": 0.0}, "Y2": {"Vzz_1e21_V_per_m2": -0.43, "asymmetry": 0.0}, "Y3": {"Vzz_1e21_V_per_m2": 1.96, "asymmetry": 0.0}, "Mg1": {"Vzz_1e21_V_per_m2": -0.04}, "Mg2": {"Vzz_1e21_V_per_m2": 0.01}, "Cu": {"Vzz_1e21_V_per_m2": -0.91, "asymmetry": 0.0, "Vzz_axis": "along c", "isotope": "63Cu", "quadrupole_coupling_size_MHz": 4.87, "highest_NQR_line_MHz": 2.43}}}, "ground_state": {"method": "r²SCAN", "program": "dft", "energy_above_hull_meV_per_atom": 21, "magnetic_order": "ferromagnetic", "kind_of_order_is_decided_in_this_method": false}, "notes_on_the_results": {"notes": ["By Löwdin's projections, Cu's d orbitals hold 9.70 electrons, and dxy + dx²−y² − (dxz + dyz)/2 − dz² is 0.00, with z along the axis of Vzz. These counts move charge from anions to cations, so they compare only between sites with like neighbours, and to about 0.03 electron. A positive imbalance makes Vzz more positive, but uneven p orbitals, which aren't counted, often outweigh it.", "At Y1, Y2, Y3, Mg1 and Mg2, a coarser mesh of k-points may change the gradient by up to a quarter, or by 0.04 × 10²¹ V/m² where it is small.", "At Mg1 the asymmetry comes out as 0.00, and 25Mg's coupling and highest NQR line as 0.177 and 0.053 MHz. Only Vzz is given as a value, and it shows only that the gradient is near zero, since in a metal so small a one may be mostly the k-mesh's noise.", "At Mg2 the asymmetry comes out as 0.00, and 25Mg's coupling and highest NQR line as 0.054 and 0.016 MHz. Only Vzz is given as a value, and it shows only that the gradient is near zero, since in a metal so small a one may be mostly the k-mesh's noise.", "The remaining notes are on the crystal's structure and ground state.", "The magnetic order is undecided, since a rougher run with opposed spins, which are slight within the atomic spheres, ended near or below parallel spins and wasn't followed up. DFT often gives a metal weak moments that the real one lacks, so this one's may not be real."]}, "run_times": {"this_property": ["r²SCAN single point with electric field gradients, 2 runs (10 atoms, spin-polarised): 44 s (864 k-points) and 75 s (1,452 k-points) on 16 vCPUs (AMD EPYC).", "r²SCAN single point (10 atoms, 392 k-points, spin-polarised): 36 s on 16 vCPUs (AMD EPYC).", "Together these used 41 vCPU-minutes."]}}